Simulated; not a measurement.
{"series": "The resistance of grain boundaries in MoSi2 (C11b): symmetric tilt about [010]", "what_changes": "the tilt angle, which is 0° on (001). A member keeps its usual name, which may be another description of the same boundary.", "about": "These values are gathered from the members' own records, and the series may have further members that aren't given here. A pair of members is compared in the methods that have both. The methods disagree on it if two put it in opposite orders, each by more than any stated margin, and it's otherwise too close to tell if one is within that margin. Signs are counted likewise. A percentage is null where the mean size is within the margin. Agreement between methods doesn't show that they're right.", "quantities": [{"quantity": "the specific resistance at 300 K, in fΩ m²", "methods_and_checks": ["Landauer transmission from plane-wave DFT, in r²SCAN, PBEsol and LAK (the meta-GGA of Lebeda, Aschebrock and Kümmel), across one flat, ordered boundary that r²SCAN relaxed from potentials' proposals. The resistance leaves out the perfect crystals' ballistic one. We found no usable measurement of the resistance of a boundary or fault in such a compound. On elemental metals' clean boundaries this method missed its lab check, as in earlier studies, since real polycrystals resisted up to several times as much."], "members": [{"member": "(1 0 11)[010] symmetric tilt boundary, at 25°", "note": "In r²SCAN, PBEsol and LAK: a crystal has few channels. In the transmission's longer slab r²SCAN leaves a force of 0.16 eV/Å on a relaxed atom.", "r²SCAN": 12.9, "PBEsol": 12.0, "LAK": 14.3}, {"member": "(109)[010] symmetric tilt boundary, at 30°", "note": "In r²SCAN, PBEsol and LAK: a crystal has few channels. In the transmission's longer slab r²SCAN leaves a force of 0.15 eV/Å on a relaxed atom.", "r²SCAN": 8.94, "PBEsol": 7.75, "LAK": 10.4}, {"member": "(107)[010] symmetric tilt boundary, at 39°", "note": "In r²SCAN, PBEsol and LAK: a crystal has few channels. In the transmission's longer slab r²SCAN leaves a force of 0.15 eV/Å on a relaxed atom.", "r²SCAN": 10.1, "PBEsol": 9.01, "LAK": 11.8}, {"member": "(105)[010] symmetric tilt boundary, at 52°", "note": "In r²SCAN, PBEsol and LAK: a crystal has few channels. In the transmission's longer slab r²SCAN leaves a force of 0.12 eV/Å on a relaxed atom.", "r²SCAN": 12.6, "PBEsol": 10.0, "LAK": 15.4}, {"member": "(104)[010] symmetric tilt boundary, at 63°", "note": "In r²SCAN, PBEsol and LAK: a crystal has few channels. In the transmission's longer slab r²SCAN leaves a force of 0.12 eV/Å on a relaxed atom.", "r²SCAN": 13.8, "PBEsol": 11.8, "LAK": 16.4}, {"member": "(103)[010] symmetric tilt boundary, at 78°", "note": "In r²SCAN, PBEsol and LAK: a crystal has few channels. ", "r²SCAN": 8.37, "PBEsol": 7.22, "LAK": 9.6}, {"member": "(307)[010] symmetric tilt boundary, at 93°", "note": "In r²SCAN, PBEsol and LAK: a crystal has few channels. In the transmission's longer slab r²SCAN leaves a force of 0.12 eV/Å on a relaxed atom.", "r²SCAN": 10.9, "PBEsol": 10.2, "LAK": 11.6}, {"member": "(102)[010] symmetric tilt boundary, at 101°", "note": "Few or none of the search's random starts led straight to this form, so a lower one may well exist. In r²SCAN, PBEsol and LAK: a crystal has few channels. In the transmission's longer slab r²SCAN leaves a force of 0.11 eV/Å on a relaxed atom.", "r²SCAN": 13.7, "PBEsol": 12.8, "LAK": 14.9}, {"member": "(305)[010] symmetric tilt boundary, at 111°", "note": "Few or none of the search's random starts led straight to this form, so a lower one may well exist. In r²SCAN, PBEsol and LAK: a crystal has few channels. In the transmission's longer slab r²SCAN leaves a force of 0.16 eV/Å on a relaxed atom.", "r²SCAN": 12.3, "PBEsol": 11.3, "LAK": 14.0}, {"member": "(203)[010] symmetric tilt boundary, at 117°", "note": "In r²SCAN, PBEsol and LAK: a crystal has few channels. In the transmission's longer slab r²SCAN leaves a force of 0.17 eV/Å on a relaxed atom.", "r²SCAN": 15.5, "PBEsol": 14.0, "LAK": 17.5}, {"member": "(101)[010] symmetric tilt boundary, at 136°", "note": "In r²SCAN, PBEsol and LAK: a crystal has few channels. In the transmission's longer slab r²SCAN leaves a force of 0.13 eV/Å on a relaxed atom.", "r²SCAN": 3.01, "PBEsol": 2.75, "LAK": 3.38}, {"member": "(201)[010] symmetric tilt boundary, at 157°", "note": "In r²SCAN, PBEsol and LAK: a crystal has few channels. In the transmission's longer slab r²SCAN leaves a force of 0.14 eV/Å on a relaxed atom.", "r²SCAN": 11.1, "PBEsol": 10.6, "LAK": 11.9}, {"member": "(301)[010] symmetric tilt boundary, at 164°", "note": "In r²SCAN, PBEsol and LAK: a crystal has few channels. In PBEsol: the program didn't reach its target for the k-points.", "r²SCAN": 12.9, "PBEsol": 11.8, "LAK": 14.2}], "agreement": {"margin": 0.02, "all methods": {"on_each_member's_sign": {"agree": 13, "disagree": 0}, "on_each_pair's_order": {"agree": 67, "disagree": 9, "too_close_to_tell": 2}}, "PBEsol against r²SCAN": {"on_each_member's_sign": {"agree": 13, "disagree": 0}, "on_each_pair's_order": {"agree": 71, "disagree": 5, "too_close_to_tell": 2}, "mean_difference": -1.15, "mean_absolute_difference_as_percent_of_the_mean_size": 10.2, "mean_absolute_difference_in_changes_between_members_as_percent_of_their_mean_size": 19.4}, "LAK against r²SCAN": {"on_each_member's_sign": {"agree": 13, "disagree": 0}, "on_each_pair's_order": {"agree": 73, "disagree": 4, "too_close_to_tell": 1}, "mean_difference": 1.48, "mean_absolute_difference_as_percent_of_the_mean_size": 13.2, "mean_absolute_difference_in_changes_between_members_as_percent_of_their_mean_size": 23.3}}}]}